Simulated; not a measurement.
{"formula": "AgAlBrCl3", "space_group": "P1", "property": "relaxed structure and formation energy", "method": {"name": "r²SCAN+rVV10", "program": "dft"}, "notes": ["A learned potential took the relaxation's first steps, and DFT finished it. No distortion of lower symmetry was looked for, except any that an order of spins or orbitals brings, so the crystal may be unstable against one.", "The hull is built from a list of measured and predicted phases of these elements, in the same method. Most of those were relaxed by a learned potential and then loosely by DFT, which in a few left the potential's cell as it was.", "In our tests the cohesive energies of 22 transition metals missed by 0.4 eV per atom on average, and a compound carries its elements' errors in proportion.", "A label such as Cl1 counts that element's sites, in the structure's order.", "The formation energy is relative to fcc Ag, fcc Al, solid Br₂ and Cl₂ molecules.", "Our list of phases has no other structure of this formula, so none was compared.", "r²SCAN+rVV10 puts Cu's and Ag's filled d levels too high, so such a compound's gap is typically 1 to 2 eV too narrow, and can close."], "values": {"formation_energy_eV_per_atom": -1.333, "energy_above_hull_meV_per_atom": 49, "cohesive_energy_eV_per_atom": 3.39, "band_gap_eV": 3.89, "gap_is_direct": false, "least_direct_gap_eV": 4.05, "density_g_per_cm3": 3.21, "volume_Å3_per_atom": 27.66, "magnetic_order": "none", "dimensions_of_bonding": 3, "is_polar": true, "nearest_neighbours_Å": {"Al–Cl": 2.15, "Al–Br": 2.31, "Ag–Cl": 2.57}, "neighbours": {"Ag": "3 Cl (1 at 2.57 and 2 at 2.60 Å) and 1 Br at 2.65 Å [AgCl₃Br tetrahedron, angles 103 to 119°]", "Al": "3 Cl at 2.15 Å and 1 Br at 2.31 Å [AlCl₃Br tetrahedron]", "Br": "1 Al at 2.31 Å and 1 Ag at 2.65 Å (Al–Br–Ag 103°)", "Cl1": "1 Al at 2.15 Å and 1 Ag at 2.60 Å (Al–Cl–Ag 108°)", "Cl2": "1 Al at 2.15 Å and 1 Ag at 2.57 Å (Al–Cl–Ag 105°)", "Cl3": "1 Al at 2.15 Å and 1 Ag at 2.60 Å (Al–Cl–Ag 109°)"}, "shortest_distances_of_other_pairs_Å": {"Ag–Al": 3.75}, "lowest_mixture_of_other_formulas": [{"formula": "AlCl3", "space_group": "C2/m", "share_of_atoms": 0.667, "formation_energy_eV_per_atom": -1.856, "structure_is_from": "the Materials Project"}, {"formula": "AgBr", "space_group": "Fm-3m", "share_of_atoms": 0.333, "formation_energy_eV_per_atom": -0.436, "structure_is_from": "the Materials Project"}], "energy_above_that_mixture_meV_per_atom": 49}, "structure": {"cell": {"a": 5.624, "b": 5.647, "c": 6.456, "alpha": 113.77, "beta": 113.99, "gamma": 92.61}, "sites": [["Ag", "1a", 0, 0, 0], ["Al", "1a", 0.2494, 0.7534, 0.4916], ["Br", "1a", 0.8549, 0.419, 0.2493], ["Cl", "1a", 0.1664, 0.1063, 0.7184], ["Cl", "1a", 0.3815, 0.8403, 0.2543], ["Cl", "1a", 0.5559, 0.6227, 0.7196]], "relaxed_in": "r²SCAN+rVV10", "before_relaxation": {"source": "a calculated one from the Open Quantum Materials Database", "space_group": "P1", "cell": {"a": 5.864, "b": 5.876, "c": 6.565, "alpha": 115.5, "beta": 116.08, "gamma": 90.38}, "sites": [["Ag", "1a", 0, 0, 0], ["Al", "1a", 0.2552, 0.7542, 0.504], ["Br", "1a", 0.8734, 0.4261, 0.26], ["Cl", "1a", 0.175, 0.1024, 0.7355], ["Cl", "1a", 0.3702, 0.8307, 0.2641], ["Cl", "1a", 0.5661, 0.6338, 0.7377]]}}, "notes_on_the_results": {"notes": ["Through its 1 Br and 3 Cl, Ag shares corners with 4 Al. Through its 1 Br and 3 Cl, Al shares corners with 4 Ag.", "No moments survive from a start with parallel spins.", "The band gap is indirect, from the zone-boundary point k = (0.5, 0.5, −0.5) to Γ. The least direct gap lies at Γ. Here k is in the reciprocal axes of the conventional cell."], "on_the_method": {"known_error": "On compounds with a large volume per atom in our tests, it missed measured formation enthalpies by 0.06 eV per atom and volumes by 1.7% on average. Its competing phases and elements may have used any of our builds. Put on one zero, their energies agreed within 0.13 meV per atom in nine of ten, but about one magnetic run in fifty ended in another state."}}, "run_times": {"relaxation_and_ground_state": ["The learned potential PET-MAD, first guess at the structure, which DFT may not use (6 atoms): 17 s on 4 vCPUs (AMD EPYC).", "r²SCAN+rVV10 single point (6 atoms, 4×4×4 k-mesh, spin-polarised): 26 s on 4 vCPUs (Intel Xeon).", "r²SCAN+rVV10 single point (6 atoms, 294 k-points): 8 s on 16 vCPUs (Intel Xeon).", "r²SCAN+rVV10 relaxation (6 atoms, 4×4×4 k-mesh, 8 steps): 9 s on 16 vCPUs (Intel Xeon).", "r²SCAN+rVV10 single point with band energies (6 atoms, 4×4×4 k-mesh, bands at 246 k-points): 16 s on 16 vCPUs (Intel Xeon).", "r²SCAN+rVV10 single point with band energies (6 atoms, 4×4×4 k-mesh, bands at 29 k-points): 12 s on 4 vCPUs (Intel Xeon).", "Together these used 12 vCPU-minutes."]}}